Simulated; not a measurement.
{"formula": "Mg2Ga2Te5", "space_group": "P-3m1", "property": "spin–orbit splittings at the band edges", "method": {"name": "r²SCAN with spin–orbit coupling", "program": "dft", "known_error": "In our tests on 11 semiconductors with no atom heavier than tellurium, r²SCAN's split-off energies were typically 5% under the measured ones (in Carrier and Wei, arXiv:cond-mat/0403409), while its gaps are usually too narrow, and its spin splittings have had only one test against measurement (Sakano et al., arXiv:1205.3005)."}, "notes": ["The bands, and so the gap, were made self-consistent with spin–orbit coupling, with no atom moved.", "The crystal has an inversion, which with time reversal keeps every level twofold, so no band's spins are split.", "The remaining notes are on the crystal's structure and ground state.", "The ground state's two gaps alone don't show whether spin–orbit coupling has inverted the bands.", "With spin–orbit coupling a gap in r²SCAN+rVV10 is usually too narrow, unless the bands are inverted, so it needn't be nearer the real one than the gap without."], "caution": "Some of these results are doubtful; see the notes after them.", "values": {"r²SCAN_gap_without_the_coupling_eV": 0.45, "r²SCAN_gap_with_the_coupling_eV": 0.21, "valence_top_at": "Γ", "conduction_bottom_at": "Γ", "valence_spin_splitting_meV": 0, "valence_spin_splitting_coefficient_α_eV_Å": 0, "conduction_spin_splitting_meV": 0, "conduction_spin_splitting_coefficient_α_eV_Å": 0}, "structure": {"cell": {"a": 4.216, "c": 17.342}, "sites": [["Mg", "2d", "1/3", "2/3", 0.1], ["Ga", "2d", "1/3", "2/3", 0.6683], ["Te", "1a", 0, 0, 0], ["Te", "2d", "1/3", "2/3", 0.3998], ["Te", "2d", "1/3", "2/3", 0.814]], "relaxed_in": "r²SCAN+rVV10", "starting_structure": "a calculated one, made by putting other elements into a structure from the Materials Project or the Crystallography Open Database and relaxing it with the learned potential PET-OMat"}, "ground_state": {"method": "r²SCAN+rVV10", "program": "dft", "energy_above_hull_meV_per_atom": 26, "magnetic_order": "none"}, "notes_on_the_results": {"notes": ["In so narrow a gap the coupling may have inverted the bands, which this calculation doesn't check.", "Without the coupling, neither edge is a threefold level that lies clear of the other bands, so no split-off energy is given.", "The remaining notes are on the crystal's structure and ground state.", "In r²SCAN+rVV10, a gap as narrow as this crystal's is often half the real one, or less."]}, "run_times": {"this_property": ["r²SCAN single point, 2 runs (9 atoms): 7 s (36 k-points) and 10 s (225 k-points) on 4 vCPUs (AMD EPYC).", "r²SCAN single point with band energies, 6 runs (9 atoms, 144 k-points): from 10 s (bands at 12 k-points) to 28 s (bands at 72 k-points) on 4 vCPUs (AMD EPYC), summing to 80 s.", "r²SCAN+SOC single point with band energies (9 atoms, 98 k-points, with a search for the band edges over many further k-points): 11 s on 16 vCPUs (AMD EPYC).", "Together these used 9.4 vCPU-minutes."]}}